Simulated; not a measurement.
{"material": "amorphous SiO₂/largely crystalline HfO₂ with an oxide layer of 50% La and 50% Sr", "family": "dipole layers between amorphous silica and largely crystalline hafnia", "design": {"dopant": "La", "codopant": "Sr", "share": 50}, "added_cations_1e14_per_cm2": {"La": 3.63, "Sr": 3.63}, "method": "Learned potentials made this structure. NEP89 quenched the two films, and PET-MAD relaxed them, and then, with every mass set to 25 u, melted the middle of the stack at 5000 K, held it at 3200 K for 4.5 ps, cooled it to 1400 K in 9 ps and then to 100 K, and relaxed it. r²SCAN at 500 eV (PAW, Γ point, dipole correction) then relaxed it for up to 12 steps, towards 0.12 eV/Å. Atoms tagged 0 stayed where the potentials put them, and those tagged 2 moved as one body. The undoped stacks' and crystalline oxides' values were calculated beforehand in the DFT code, with the same PAW files. A threshold shift is the vacuum step of a blank, which is the same stack with a layer of HfO₂, less this stack's.", "check_against_measurements": "This method missed its check: for six elements, differences between mean shifts were 0.32 V off, where 0.25 was allowed and predicting no change gives 0.44. That supports a large change's direction, and not its size. The other quantities are unchecked. Measured with Sr alone, in other stacks: the most negative of five caps of unknown dose (Kirsch et al., Applied Physics Letters, 2008), whose shifts were 0.25 to 0.6 V in size (Sivasubramani et al., VLSI Symposium 2007).", "limits": "There is no silicon channel, gate metal or fixed charge, and the layer was put at the interface by hand. The potentials have no explicit long-range electrostatics. PET-MAD's energies favour large dipoles more than r²SCAN's do, so it probably exaggerates differences between layers. The slab's free faces can set its gap. The melt's height is fixed by an assumed volume for each oxide, which the added thickness mostly repeats.", "note": "This is one small glass. Its step scatters from glass to glass by 0.6 to 1.2 V, depending on the layer, so only the mean of many is a prediction. A state's shares are as the DFT code divides it among the atoms, and another division would give other shares.", "zero_of_the_shifts": "The blank only adds HfO₂ to HfO₂, which should shift nothing, yet its vacuum step lies 0.26 ± 0.05 V from that of the stack with no layer, for an unknown cause. So the zero of these shifts is unsure by about that much, and those from the blank were mostly more negative than the measured ones.", "threshold_shift_of_all_cells_V": {"mean": -0.976, "standard_error": 0.083, "cells": 127, "mean_from_the_stack_with_no_layer": -0.716}, "r2SCAN": {"vacuum_step_hafnia_less_silica_eV": -0.264, "slab_gap_eV": 3.848, "highest_filled_state_shares": {"Si": 0.01, "O": 0.95, "Hf": 0.01, "La": 0.03, "Sr": 0.0}, "lowest_empty_state_shares": {"Si": 0.29, "O": 0.65, "Hf": 0.0, "La": 0.0, "Sr": 0.04}, "threshold_shift_V": -0.984, "largest_force_left_eV_per_angstrom": 0.1, "dopants": {"La": {"effective_coordination_number": 5.56, "oxygen_bond_angstrom": 2.455, "share_of_its_oxygens_on_Si": 0.25, "share_of_its_oxygens_on_Hf": 0.75}, "Sr": {"effective_coordination_number": 5.75, "oxygen_bond_angstrom": 2.563, "share_of_its_oxygens_on_Si": 0.76, "share_of_its_oxygens_on_Hf": 0.38}}, "Si_O_Si_bridges": 42, "oxygens_on_one_Si": 12, "O_O_bonds": 0}, "structure_from_the_learned_potentials": {"cell_angstrom": [10.5, 10.5, 29.0], "elements": "Si O O O O O O Si O Si O O Si O Si Si O O O O O O O Si O Si Si Si O Si O O Si O Si O O O Si Si O O O O O O Si Si O O O O O O Si Si O O O O O Si Si O O O O Si O Si O Si Hf O O Hf O O Hf Hf Hf O O Hf O O Hf O O O O O O Hf Hf O O Hf O O O O O O O O Hf O O Hf O O Hf Hf O O Hf O O O O O O Hf O Hf O O O Hf O O O Hf Hf Hf Hf O O O O O Hf Hf O O O O O O La Sr O La O Sr Sr La O O Sr La", "tags": "111010101010111010011001010101100011111010010110000111001101001101000001211112221112221121212212111211121112221221221211222121111212212121212222111111111111111111", "positions_angstrom": [[6.958, 3.572, 11.361], [1.613, 0.497, 11.076], [8.704, 0.134, 13.239], [4.388, 4.452, 5.97], [0.498, 5.483, 13.401], [7.135, 4.186, 5.903], [2.81, 1.514, 14.256], [8.097, 5.47, 6.278], [7.423, 9.741, 15.25], [2.338, 1.19, 5.714], [6.077, 1.27, 9.718], [5.652, 2.505, 7.347], [5.732, 7.566, 9.559], [7.03, 6.56, 9.742], [8.828, 1.738, 12.822], [0.326, 8.301, 8.339], [9.758, 8.445, 14.957], [5.387, 7.601, 7.947], [7.51, 8.94, 6.881], [4.321, 1.45, 11.965], [2.327, 5.998, 11.566], [2.685, 3.723, 7.682], [7.8, 0.941, 7.471], [0.88, 2.038, 10.974], [9.202, 10.196, 5.325], [4.747, 2.022, 10.526], [0.176, 9.542, 5.657], [0.947, 5.175, 11.91], [9.549, 5.746, 5.577], [4.182, 2.041, 13.596], [10.318, 6.012, 10.962], [5.148, 8.707, 5.686], [6.307, 1.23, 8.119], [0.181, 9.492, 7.271], [1.682, 9.36, 10.857], [7.009, 4.668, 12.538], [9.611, 8.153, 9.437], [4.399, 6.848, 10.172], [7.346, 5.177, 8.995], [5.132, 10.328, 5.942], [7.504, 2.106, 11.874], [1.743, 5.409, 5.742], [5.978, 4.854, 8.184], [1.199, 3.546, 11.587], [0.517, 6.892, 7.549], [3.533, 2.026, 9.448], [3.561, 7.043, 11.519], [0.481, 6.482, 5.975], [0.49, 7.967, 5.189], [2.345, 2.781, 5.256], [3.814, 0.568, 5.396], [8.457, 7.979, 11.801], [1.567, 8.847, 9.302], [9.925, 1.673, 11.581], [2.765, 4.144, 6.112], [6.256, 7.944, 6.617], [7.817, 4.041, 10.056], [6.773, 6.794, 14.42], [8.501, 5.274, 7.854], [5.496, 1.461, 14.357], [6.557, 0.323, 5.279], [7.849, 10.387, 6.21], [8.996, 9.913, 14.84], [0.436, 8.607, 11.636], [1.267, 0.123, 5.084], [0.946, 2.331, 9.369], [5.297, 0.058, 7.568], [2.272, 2.344, 8.427], [1.971, 1.234, 7.298], [5.749, 4.013, 6.793], [7.004, 6.656, 5.998], [9.761, 7.553, 11.029], [10.035, 2.228, 23.48], [4.614, 3.723, 19.5], [7.193, 4.199, 20.228], [5.29, 5.598, 19.974], [2.24, 0.462, 20.322], [3.637, 3.976, 23.907], [2.194, 7.475, 22.385], [4.785, 5.725, 23.473], [3.02, 2.214, 19.343], [4.708, 1.026, 19.671], [6.249, 9.175, 18.6], [10.033, 5.727, 23.489], [6.035, 5.726, 21.888], [6.077, 0.475, 23.854], [8.161, 9.311, 19.502], [2.772, 5.843, 18.405], [8.885, 7.478, 23.916], [2.734, 9.109, 15.68], [8.888, 0.484, 23.915], [3.239, 2.359, 17.393], [8.886, 3.976, 23.91], [4.784, 9.222, 23.479], [1.242, 9.356, 19.668], [0.784, 9.22, 21.904], [9.877, 0.52, 15.589], [10.074, 2.163, 19.718], [4.439, 6.758, 16.349], [0.828, 3.978, 23.853], [6.382, 5.823, 18.355], [1.019, 1.854, 18.511], [1.818, 7.518, 20.345], [3.312, 9.224, 22.091], [7.867, 7.374, 20.194], [3.257, 9.128, 18.633], [2.852, 7.711, 17.118], [8.564, 2.228, 22.091], [0.828, 0.477, 23.853], [7.45, 7.477, 22.382], [7.236, 0.443, 20.328], [3.636, 7.475, 23.906], [10.035, 9.226, 23.49], [8.457, 5.654, 19.046], [8.563, 9.229, 22.104], [3.309, 5.726, 22.09], [5.568, 5.252, 13.805], [0.791, 2.226, 21.898], [8.661, 6.085, 16.988], [0.91, 8.997, 17.736], [0.783, 5.73, 21.902], [3.315, 2.224, 22.097], [6.078, 3.982, 23.854], [6.438, 2.272, 19.517], [3.637, 0.473, 23.91], [4.806, 9.409, 19.863], [8.401, 2.139, 18.77], [8.612, 8.827, 17.663], [2.08, 3.853, 20.29], [7.451, 0.478, 22.387], [4.698, 7.425, 20.224], [8.562, 5.728, 22.1], [6.076, 7.472, 23.849], [1.25, 5.644, 19.682], [7.448, 3.978, 22.382], [10.106, 7.632, 16.959], [4.783, 2.225, 23.486], [10.216, 6.789, 18.901], [6.037, 2.232, 21.903], [9.972, 4.313, 19.552], [0.827, 7.478, 23.863], [6.038, 9.221, 21.896], [2.199, 3.975, 22.381], [2.2, 0.474, 22.383], [6.288, 4.261, 15.375], [9.933, 10.374, 19.805], [5.422, 3.465, 10.82], [6.094, 8.901, 10.352], [8.882, 2.754, 14.029], [4.452, 6.863, 12.854], [1.805, 0.706, 16.162], [1.548, 7.735, 14.0], [2.965, 8.62, 11.574], [7.176, 1.854, 15.77], [6.078, 2.534, 17.592], [8.809, 5.216, 14.452], [8.113, 10.107, 10.436], [4.507, 4.259, 16.998], [4.262, 3.696, 13.57], [1.267, 6.787, 16.214], [6.399, 8.675, 13.011], [6.619, 7.669, 16.618]]}, "structure_after_r2SCAN": {"cell_angstrom": [10.5, 10.5, 29.0], "elements": "Si O O O O O O Si O Si O O Si O Si Si O O O O O O O Si O Si Si Si O Si O O Si O Si O O O Si Si O O O O O O Si Si O O O O O O Si Si O O O O O Si Si O O O O Si O Si O Si Hf O O Hf O O Hf Hf Hf O O Hf O O Hf O O O O O O Hf Hf O O Hf O O O O O O O O Hf O O Hf O O Hf Hf O O Hf O O O O O O Hf O Hf O O O Hf O O O Hf Hf Hf Hf O O O O O Hf Hf O O O O O O La Sr O La O Sr Sr La O O Sr La", "tags": "111010101010111010011001010101100011111010010110000111001101001101000001211112221112221121212212111211121112221221221211222121111212212121212222111111111111111111", "positions_angstrom": [[6.878, 3.596, 11.375], [1.586, 0.467, 11.026], [8.661, 0.064, 13.091], [4.388, 4.452, 5.97], [0.407, 5.398, 13.253], [7.135, 4.186, 5.903], [2.836, 1.341, 14.162], [8.097, 5.47, 6.278], [7.448, 9.575, 15.1], [2.338, 1.19, 5.714], [6.067, 1.25, 9.709], [5.652, 2.505, 7.347], [5.717, 7.549, 9.553], [7.035, 6.576, 9.715], [8.793, 1.681, 12.708], [0.326, 8.301, 8.339], [9.772, 8.278, 14.741], [5.387, 7.601, 7.947], [7.51, 8.94, 6.881], [4.336, 1.416, 11.938], [2.281, 5.962, 11.477], [2.685, 3.723, 7.682], [7.8, 0.941, 7.471], [0.842, 1.994, 10.903], [9.202, 10.196, 5.325], [4.738, 2.001, 10.506], [0.176, 9.542, 5.657], [0.897, 5.118, 11.78], [9.549, 5.746, 5.577], [4.222, 1.93, 13.586], [10.303, 5.991, 10.82], [5.148, 8.707, 5.686], [6.307, 1.23, 8.119], [0.181, 9.492, 7.271], [1.67, 9.334, 10.82], [6.859, 4.674, 12.542], [9.584, 8.168, 9.391], [4.385, 6.793, 10.112], [7.346, 5.178, 9.0], [5.132, 10.328, 5.942], [7.453, 2.114, 11.832], [1.743, 5.409, 5.742], [5.978, 4.854, 8.184], [1.18, 3.497, 11.498], [0.517, 6.892, 7.549], [3.515, 1.995, 9.436], [3.533, 6.992, 11.446], [0.481, 6.482, 5.975], [0.49, 7.967, 5.189], [2.345, 2.781, 5.256], [3.814, 0.568, 5.396], [8.432, 7.936, 11.745], [1.577, 8.823, 9.266], [9.866, 1.628, 11.446], [2.765, 4.144, 6.112], [6.256, 7.944, 6.617], [7.78, 4.059, 10.082], [6.774, 6.765, 14.316], [8.501, 5.274, 7.854], [5.546, 1.33, 14.295], [6.557, 0.323, 5.279], [7.849, 10.387, 6.21], [9.002, 9.737, 14.654], [0.411, 8.574, 11.568], [1.267, 0.123, 5.084], [0.915, 2.309, 9.307], [5.297, 0.058, 7.568], [2.272, 2.344, 8.427], [1.971, 1.234, 7.298], [5.749, 4.013, 6.793], [7.004, 6.656, 5.998], [9.729, 7.522, 10.965], [10.115, 1.91, 23.183], [4.643, 3.379, 19.27], [7.27, 3.863, 19.93], [5.288, 5.276, 19.719], [2.37, 0.049, 20.016], [3.717, 3.658, 23.61], [2.274, 7.157, 22.088], [4.865, 5.407, 23.176], [3.062, 1.879, 19.154], [4.78, 0.698, 19.454], [6.271, 8.905, 18.449], [10.113, 5.409, 23.192], [6.115, 5.408, 21.591], [6.157, 0.157, 23.557], [8.187, 9.015, 19.279], [2.839, 5.52, 18.091], [8.965, 7.16, 23.618], [2.823, 8.776, 15.401], [8.968, 0.166, 23.618], [3.25, 1.946, 17.217], [8.966, 3.658, 23.613], [4.864, 8.904, 23.182], [1.271, 9.015, 19.375], [0.864, 8.902, 21.606], [9.882, 0.334, 15.416], [10.012, 1.833, 19.401], [4.402, 6.262, 15.773], [0.908, 3.66, 23.556], [6.384, 5.551, 18.126], [1.03, 1.523, 18.314], [1.87, 7.19, 20.044], [3.392, 8.906, 21.794], [7.931, 7.055, 19.917], [3.324, 8.719, 18.273], [2.892, 7.318, 16.749], [8.644, 1.91, 21.794], [0.908, 0.159, 23.556], [7.53, 7.159, 22.084], [7.4, 0.23, 20.045], [3.716, 7.157, 23.609], [10.116, 8.908, 23.193], [8.487, 5.347, 18.78], [8.643, 8.911, 21.807], [3.389, 5.408, 21.793], [5.428, 5.278, 13.961], [0.871, 1.908, 21.601], [8.653, 5.862, 16.749], [0.954, 8.706, 17.436], [0.863, 5.412, 21.604], [3.395, 1.906, 21.8], [6.158, 3.664, 23.556], [6.463, 1.961, 19.253], [3.717, 0.155, 23.612], [4.732, 9.08, 19.62], [8.425, 1.842, 18.293], [8.634, 8.554, 17.441], [2.144, 3.567, 20.008], [7.531, 0.16, 22.09], [4.7, 7.097, 19.992], [8.642, 5.41, 21.803], [6.156, 7.154, 23.552], [1.294, 5.325, 19.382], [7.528, 3.66, 22.084], [10.117, 7.373, 16.706], [4.864, 1.907, 23.189], [10.266, 6.485, 18.617], [6.118, 1.914, 21.606], [10.012, 3.996, 19.25], [0.907, 7.16, 23.566], [6.118, 8.903, 21.599], [2.279, 3.657, 22.084], [2.28, 0.156, 22.085], [6.398, 4.166, 15.309], [9.984, 10.051, 19.53], [5.369, 3.46, 10.766], [6.041, 8.887, 10.351], [8.947, 2.668, 13.922], [4.39, 6.82, 12.788], [1.834, 0.402, 15.989], [1.513, 7.562, 13.763], [2.945, 8.574, 11.51], [7.366, 1.679, 15.68], [6.02, 2.184, 17.36], [8.709, 5.105, 14.264], [8.087, 10.067, 10.448], [4.488, 3.835, 16.718], [4.232, 3.588, 13.712], [1.253, 6.498, 15.928], [6.276, 8.666, 12.983], [6.639, 7.428, 16.5]]}, "run_times": ["melt and quench of 2 cells with the learned potential PET-MAD, 64 runs (162 atoms): 2,197 to 5,242 s each on 4 vCPUs (AMD EPYC, Intel Xeon).", "r²SCAN relaxation, 128 runs (162 atoms): 117 to 1,333 s each on 16 vCPUs (AMD EPYC, Intel Xeon).", "HSE06 single point, 4 runs (162 atoms): 443 to 691 s each on 16 vCPUs (AMD EPYC)."]}